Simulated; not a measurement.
{"step": "CH3NHCHCH2* → CH3NHCCH2* + H*", "face": "Rh(111)", "about": "Part of a network of reactions for the thermal atomic layer deposition of Rh on itself. The slab was cut from the crystal at rev-vdW-DF2's lattice (a = 3.811 Å), and is 6.6 Å thick, with its lowest 50% of atoms held. In rev-vdW-DF2's tests of this slab with Cl, CO and an adatom, a finer k-mesh than the energies' moved an energy of adsorption by up to 0.01 eV (0.6%), a wider cell (where the site was the same) by 0.04 eV (2.1%), and more held layers by 0.06 eV (3.0%), where the percentages are of those energies' mean size. The clean slab has no moment in rev-vdW-DF2, but r²SCAN+rVV10 has a magnetic state that is 3 meV an atom lower, which isn't used.", "method": "Plane-wave PAW DFT in our DFT code. rev-vdW-DF2 made the structures and vibrations, from starts that learned potentials proposed, and r²SCAN+rVV10, optB88-vdW and RPBE are single points on those structures. optB88-vdW is close kin to rev-vdW-DF2, so their agreement shows little, and RPBE has no dispersion, so it binds large fragments too weakly. A star marks what is adsorbed. Each fragment is alone in its cell on a clean face, where a film that grows is crowded and rough. Energies are electronic, with no zero-point energy unless they say so. The slab is Rh64, with its lowest 32 atoms held, in a cell of 1.01 nm² by 22.5 Å, with a dipole correction. Its k-mesh is 2×2 shifted for structures and 3×3 shifted for energies, which are extrapolated from a Gaussian smearing of 0.2 eV. Each energy had a search for lower electronic states. rev-vdW-DF2's also tested for a magnet, and the other methods have spin only where it found one. Wavenumbers are with the slab held still, so by the reduced mass the stretch of a bond to one of its atoms is too low, by up to about half where that atom is much the lighter. Reactants and products are each at their lowest found, and apart, from runs that aren't among those timed here. Free molecules and solids were relaxed in rev-vdW-DF2 too, in cells and meshes of their own, and each method has one cutoff for them and the slab. Atoms count as bonded within 1.22 times the sum of their covalent radii plus 0.1 Å, and hollows of different stacking aren't told apart.", "search": "The learned potential PET-MAD began 18 scans and 40 guesses with the bonds half made, and refined the lowest, which it also tried at 24 other places. Another learned potential climbed from 32 copies of the lowest tops. DFT tried 1 of the lowest paths, and a lower one may exist. Moves between sites and conformers are taken to be faster than the step. One calculator jumped between all these structures, which is the likely cause of any warning on its trajectory's energy.", "known_errors": ["Against 15 barriers of small molecules on Ru, Rh, Ir and NiAl, derived from measurements (three are those of functionals that match molecular beams, one of them RPBE), the mean absolute error was 0.41 eV (46% of the mean size) in rev-vdW-DF2, 0.50 (55%) in r²SCAN+rVV10, 0.35 (39%) in optB88-vdW and 0.16 (18%) in RPBE. On average rev-vdW-DF2 put the 7 from the gas 0.56 eV (77%) too low, the 5 splittings on the surface 0.29 eV (31%) too low and the 3 recombinations 0.28 eV (22%) too high. In rev-vdW-DF2, 29 differences between them of over 0.2 eV (0.87 on average) were 58% off, and 86% had the right sign. So rev-vdW-DF2 missed our pass mark (0.2 eV and 25%, with differences under 50% off and 85% right in sign). RPBE met it. Trends between faces are barely tested. No measured case had a halogen, a precursor or a large ligand, or was on Mo or a silicide.", "A random 162 steps were searched again on PET-MAD alone, about three times as hard and from another seed. In rev-vdW-DF2 its top was over 0.1 eV lower (about 14% of a typical barrier) in 24, and that much higher in 11. Only 10 of the lower ones were converged saddles that lead to the products, and those were at most 0.5 eV lower.", "As a test of the program alone, VASP made r²SCAN+rVV10 single points on the same structures for 1099 steps of smaller fragments without spin. Its barriers differed from our DFT code's by a mean 0.004 eV (0.6% of their mean size), and by at most 0.03."], "outcome": "The top is a saddle that was converged on DFT's forces, with a negative curvature along its mode. DFT relaxations from its two sides gave the structures before and after it. Those could stop at 0.05 eV/Å, so either may be a shelf and no true minimum.", "top_above_the_reactants_eV": {"rev-vdW-DF2": 0.59, "r²SCAN+rVV10": 0.55, "optB88-vdW": 0.69, "RPBE": 0.73, "range": "0.18 eV, 28% of their mean size (0.14 eV without RPBE)"}, "top_above_the_free_molecule_eV": {"rev-vdW-DF2": -1.4, "r²SCAN+rVV10": -1.76, "optB88-vdW": -1.26, "RPBE": 0.02, "range": "1.78 eV, 160% of their mean size (0.50 eV without RPBE)", "signs": "too near zero to tell"}, "reaction_energy_eV": {"rev-vdW-DF2": -0.01, "r²SCAN+rVV10": -0.09, "optB88-vdW": 0.09, "RPBE": 0.12, "range": "0.21 eV, of values near zero (0.18 eV without RPBE)", "signs": "differ"}, "rates": {"about": "By transition-state theory, at kT/h over the highest in free energy of the top and the two sides, with no tunnelling, diffusion or count of equivalent paths. Where two fragments meet, a constant is per site, and is to be multiplied by both coverages. The adsorbate's atoms vibrate harmonically on a rigid slab, with imaginary modes and those under 50 cm⁻¹ raised to that, which understates the entropy of what is loosely bound.", "°C": [200, 300, 400], "forward": {"rev-vdW-DF2_zero_point_change_to_the_top_eV": -0.17, "rev-vdW-DF2_prefactor_over_the_top_at_300_°C_per_s": "4.1e+12", "log10_rate_constant_per_s": {"rev-vdW-DF2": [8.1, 8.9, 9.5], "r²SCAN+rVV10": [8.4, 9.2, 9.8], "optB88-vdW": [6.9, 8.0, 8.7], "RPBE": [6.6, 7.7, 8.5], "range": [1.8, 1.5, 1.3], "range_without_RPBE": [1.5, 1.2, 1.1]}}, "backward": {"rev-vdW-DF2_zero_point_change_to_the_top_eV": 0.0, "rev-vdW-DF2_prefactor_over_the_top_at_300_°C_per_s": "9.6e+12", "log10_rate_constant_per_s": {"rev-vdW-DF2": [6.6, 7.8, 8.6], "r²SCAN+rVV10": [6.1, 7.4, 8.2], "optB88-vdW": [6.5, 7.7, 8.5], "RPBE": [6.5, 7.7, 8.5], "range": [0.5, 0.4, 0.4], "range_without_RPBE": [0.5, 0.4, 0.4]}}, "from_the_gas": {"about": "Of an ideal gas that is trapped at every collision, and then either leaves or takes this step, on 15 sites a nm².", "collisions_per_site_and_s_at_10_Pa": [11000.0, 9700.0, 9000.0], "log10_chance_per_collision": {"rev-vdW-DF2": [0.0, 0.0, 0.0], "r²SCAN+rVV10": [0.0, 0.0, 0.0], "optB88-vdW": [0.0, 0.0, 0.0], "RPBE": [-4.9, -5.0, -5.0], "range": [4.9, 5.0, 5.0], "range_without_RPBE": [0.0, 0.0, 0.0]}}}, "in_rev-vdW-DF2": {"apart": {"CH3NHCHCH2*": "C to 1 Rh (×2); N to 1 Rh", "CH3NHCCH2*": "C to 1 Rh; C to 2 Rh; N to 1 Rh", "H*": "H to 3 Rh"}, "along_the_path": {"before": {"eV_against_the_top_on_the_structures_mesh": -0.49, "parting_C4–H5_Å": 1.1, "bonded": "C to 1 Rh (×2); N to 1 Rh"}, "top": {"eV_against_the_top_on_the_structures_mesh": 0.0, "parting_C4–H5_Å": 1.54, "bonded": "C to 1 Rh; C to 2 Rh; H to 1 Rh; N to 1 Rh"}, "after": {"eV_against_the_top_on_the_structures_mesh": -0.62, "parting_C4–H5_Å": 2.96, "bonded": "C to 1 Rh; C to 2 Rh; H to 3 Rh; N to 1 Rh"}}, "at_the_top": {"bonds_to_the_slab_Å": {"C1–Rh(s)": [2.16], "C4–Rh(s)": [2.05, 2.18], "H5–Rh(s)": [1.64], "N6–Rh(s)": [2.14]}, "own_bonds_Å": {"C1–C4": 1.42, "C4–N6": 1.45, "N6–C8": 1.48}, "bader_charge_e": -0.01, "bader_charges_e": {"C1": -0.09, "C4": 0.14, "N6": -0.96, "C8": 0.3}, "work_function_eV": {"clean": 5.43, "with_it": 4.23}, "d_band_centre_of_the_bonded_atoms_when_clean_eV": -1.77, "largest_move_of_a_slab_atom_Å": 0.17, "wavenumbers_cm-1": "809i 88 138 199 231 260 314 357 374 480 555 614 678 754 861 879 997 1064 1110 1114 1273 1377 1389 1417 1431 1441 1822 2928 2987 3001 3043 3077 3320", "structure_Å": "C1 0.00 0.00 2.20; H2 -1.04 0.31 2.32; H3 0.70 0.49 2.89; C4 0.27 -1.31 1.71; H5 -0.96 -2.24 1.79; N6 1.45 -2.05 2.09; H7 1.20 -3.02 2.32; C8 2.38 -1.48 3.08; H9 3.22 -2.18 3.18; H10 1.88 -1.34 4.05; H11 2.77 -0.52 2.71; Rh(s) 0.64 0.15 0.14; Rh(s) -0.73 -2.22 0.17; Rh(s) 2.04 -2.24 0.04"}}, "notes": ["No barrier was sought between the gas and its adsorbed state."], "run_times": ["a search for a fragment's poses with the learned potential PET-MAD (75 atoms): 411 s on 16 vCPUs (Intel Xeon).", "a search for a step's saddles with the learned potential PET-MAD (75 atoms): 1,042 s on 16 vCPUs (Intel Xeon).", "rev-vdW-DF2 search for a saddle and its ends in our DFT code, with the learned potential PET-MAD choosing the steps (75 atoms): 464 s on 16 vCPUs (Intel Xeon).", "rev-vdW-DF2 relaxation of a slab in our DFT code (64 atoms): 27 s on 16 vCPUs (AMD EPYC).", "rev-vdW-DF2 single point on a slab in our DFT code, with a search for lower electronic states, 3 runs (64 to 75 atoms): 21 to 286 s each on 16 vCPUs (AMD EPYC).", "r²SCAN+rVV10 single point on a slab in our DFT code, with a search for lower electronic states, 2 runs (64 to 75 atoms): 103 to 168 s each on 16 vCPUs (AMD EPYC).", "optB88-vdW single point on a slab in our DFT code, with a search for lower electronic states, 2 runs (64 to 75 atoms): 43 to 165 s each on 16 vCPUs (AMD EPYC, Intel Xeon).", "RPBE single point on a slab in our DFT code, with a search for lower electronic states, 2 runs (64 to 75 atoms): 26 to 116 s each on 16 vCPUs (AMD EPYC, Intel Xeon).", "searches for saddles and their ends with a learned potential, and not DFT (75 atoms): 16 s on one shared H100.", "rev-vdW-DF2 force constants of an adsorbate by finite differences in our DFT code, 2 runs (75 atoms): 597 to 788 s each on 16 vCPUs (AMD EPYC, Intel Xeon)."]}